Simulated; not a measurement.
{"formula": "ZnPdGaO4", "space_group": "C2/m", "property": "surface energy and work function", "of": {"face": "(1 1 0)", "termination": "half a plane of Pd, with Zn at 0.60 Å beneath it as cut"}, "method": {"name": "r²SCAN on a slab", "program": "dft", "known_error": "In our r²SCAN tests on four faces of Fe and Ni, work functions were 0.25 to 1.0 eV too low, and Fe's mean surface energy matched measurement; other magnets' are untested."}, "notes": ["The slab was started in the crystal's magnetic order, and no other was tried at the face.", "The surface stress is rough: in our test on one face of a metal, it went from 0.8 to 1.9 N/m with the mesh and the thickness.", "The moments are sizes, for each element's outermost atoms, however deep those lie. Each is within a sphere whose radius is about 0.4 of its atom's shortest bond, so a change in that bond at the face changes the value by that alone.", "The cut leaves half of one plane on each side, and a face that ends in a whole plane can have very different values.", "The cut breaks 9.6 Pd–O (2.03 to 2.21 Å) and 6.4 Zn–O (2.00 Å) bonds per nm², for the two new faces together.", "The slab is bare and stoichiometric. A learned potential (PET-OMat) chose its cut and starting positions, from which r²SCAN relaxed it, with its middle held. A reconstruction may have been missed, and no other thickness was tried.", "The remaining notes are on the crystal's structure and ground state.", "Without a U, r²SCAN can turn an insulating oxide or halide with moments into a metal.", "r²SCAN can give a metal moments that are too large, or that the real one lacks, and can choose the wrong order."], "caution": "Some of these results are doubtful; see the notes after them.", "structure": {"cell": {"a": 10.256, "b": 6.074, "c": 6.03, "beta": 125.04}, "sites": [["Zn", "4i", 0.3789, 0, 0.6223], ["Pd", "4e", 0.25, 0.25, 0], ["Ga", "2a", 0, 0, 0], ["Ga", "2c", 0, 0, 0.5], ["O", "4i", 0.2276, 0, 0.7138], ["O", "4i", 0.236, 0, 0.2144], ["O", "8j", 0.0091, 0.2236, 0.7611]], "relaxed_in": "r²SCAN", "starting_structure": "a calculated one from the Alexandria database", "slab": {"atoms": 84, "thickness_A": 14.8, "surface_cell": {"a": 6.03, "b": 10.36, "gamma": 90.8}}}, "values": {"surface_energy_J_per_m2": 0.94, "work_function_eV": null, "tensile_surface_stress_averaged_over_directions_N_per_m": 0.4, "outer_atoms_move_out_from_slab_middle_A": {"Pd": 0.28}, "moment_within_spheres_of_topmost_atoms_μB": {"Pd": 0.66}, "their_moment_within_spheres_in_the_crystal_μB": {"Pd": 0.54}}, "ground_state": {"method": "r²SCAN", "program": "dft", "energy_above_hull_meV_per_atom": 84, "magnetic_order": "antiferromagnetic"}, "notes_on_the_results": {"notes": ["The crystal has next to no gap, but the slab has one of 0.24 eV, and its Fermi level is taken at the middle of that. So its levels are unreliable, and aren't given as values.", "Another cut of this face gives 1.02 J/m², as the mean of its two sides.", "The remaining notes are on the crystal's structure and ground state.", "The crystal's relaxation began in space group Imma with 14 atoms in the primitive cell, and didn't keep that symmetry."]}, "run_times": {"this_property": ["The learned potential PET-OMat, first guess at the structure, which DFT may not use (28 atoms): 12 s on 4 vCPUs (AMD EPYC).", "The learned potential PET-OMat, screening and relaxations of candidate slabs, 4 runs: from 2.7 min (at most 96 atoms, 1 face) to 8.2 min (at most 146 atoms, 6 faces) on 16 vCPUs, summing to 19 min.", "r²SCAN relaxation in a fixed cell, 6 runs (84 atoms, 24 k-points, spin-polarised, cell with vacuum): from 12 min (7 steps) to 17 min (9 steps) on 16 vCPUs (Intel Xeon), summing to 90 min.", "r²SCAN single point, 9 runs (spin-polarised): from 3.0 min (28 atoms, 756 k-points) to 16 min (84 atoms, 54 k-points, cell with vacuum) on 16 vCPUs, summing to 92 min.", "r²SCAN single point with band energies, 3 runs (84 atoms, bands at 17 k-points, spin-polarised, cell with vacuum): from 17 min (54 k-points) to 24 min (45 k-points) on 16 vCPUs (Intel Xeon), summing to 61 min.", "Together these used 70 vCPU-hours.", "These runs were for 6 cuts of its faces together."]}}